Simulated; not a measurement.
{"formula": "ZnS", "space_group": "F-43m", "property": "the electronic and static permittivities, Born charges and optical vibrations at Γ", "method": {"name": "the dielectric response, starting from the crystal as relaxed in PBEsol", "program": "our DFT code", "run_in": "PBEsol", "as_run": ["Our DFT code calculated the response to a field and the vibrations at Γ by perturbation theory in PBEsol, for the relaxed crystal. The k-mesh may be coarse for the vibrations. It wasn't refined further, since a small error in their forces would change the static permittivity by under 4%."], "by_quantity": ["birefringence: PBEsol, of the electrons alone, at long wavelengths; in size", "refractive index: PBEsol, of the electrons alone, at long wavelengths"], "in_general": "Perturbation theory gives the electronic permittivity and, except in most magnets, the Born charges. Where it can't take the ground state's functional, another stands in. Harmonic vibrations give the ions' part. Against measurements, r²SCAN's electronic permittivity was typically 5% off (HSE06's 2%), at worst 31% high or 66% low, and the top frequency 3%. Across 120 crystals, r²SCAN's static permittivity was typically 4% off below 20, and 21% above. Our DFT code gives the electrons' response and force constants. A repeat uses VASP. Our own scripts take slopes where runs give only forces or Berry phases, impose symmetry and sum rules, find the modes, and apply Gonze and Lee's formulas."}, "caution": "Some of these results are doubtful; see the notes after them.", "values": {"electronic_permittivity": 6.09, "static_permittivity": 9.0, "refractive_index": 2.469, "birefringence": 0, "lowest_optical_vibration_at_Γ_in_cm⁻¹": 279, "highest_vibration_at_Γ_without_the_longitudinal_shift_in_cm⁻¹": 279, "highest_vibration_at_Γ_with_the_longitudinal_shift_in_cm⁻¹": 339}, "structure": {"cell": {"a": 5.356}, "sites": [["Zn", "4a", 0, 0, 0], ["S", "4c", 0.25, 0.25, 0.25]], "relaxed_in": "PBEsol", "starting_structure": "a measured one from the Crystallography Open Database"}, "notes_on_the_results": {"notes": ["Our DFT code calculated the response to a field and the vibrations at Γ by perturbation theory in PBEsol, for the relaxed crystal. The k-mesh may be coarse for the vibrations. It wasn't refined further, since a small error in their forces would change the static permittivity by under 4%.", "Electronic permittivity ε∞, with the ions held: 6.09. Well below the gap and above the vibrations, the mean gives a refractive index of 2.469.", "Born charges in e, as means over directions: Zn +1.95, S −1.95.", "Static permittivity, with the ions free and the cell held: 9.00. The ions' part comes from the vibration at 279 cm⁻¹, whose kinetic energy is 67% S and 33% Zn.", "Optical vibrations at Γ, without the longitudinal shift, in cm⁻¹: 279* (×3). Those marked * are infrared-active. With the field that a long polar wave brings, the highest frequency in any direction is 339 cm⁻¹."]}, "run_times": {"this_calculation": ["Our DFT code, PBEsol DFPT Γ-point phonons, permittivity and Born charges with their ground state (2 atoms, 7×7×7 k-mesh, 8×8×8 k-mesh for the field's response in a reduced basis): 37 s on 4 vCPUs (Intel Xeon)."]}}